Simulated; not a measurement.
{"formula": "SrCaSn4", "space_group": "F-43m", "property": "electric field gradients and quadrupole couplings", "method": {"name": "r²SCAN", "program": "dft", "known_error": "In our tests on 74 crystals, 83 quadrupole couplings of various elements lay typically 10% from the measured ones, and within 25% four times in five, though small ones can be far off."}, "notes": ["The gradients are for atoms at rest. Vzz is the tensor's principal value of largest size.", "Spin–orbit coupling is left out, which can move the gradients at and beside Sn. In our tests it moved some heavy elements' by next to nothing, and Bi's in Bi₂Se₃ by over half."], "caution": "Some of these results are doubtful; see the notes after them.", "structure": {"cell": {"a": 8.916}, "sites": [["Sr", "4a", 0, 0, 0], ["Ca", "4c", 0.25, 0.25, 0.25], ["Sn", "16e", 0.6262, 0.6262, 0.6262]], "relaxed_in": "r²SCAN", "starting_structure": "a calculated one from the Alexandria database"}, "values": {"sites": {"Sr": {"Vzz_1e21_V_per_m2": 0.0}, "Ca": {"Vzz_1e21_V_per_m2": 0.0}, "Sn": {"Vzz_1e21_V_per_m2": 9.43, "asymmetry": 0.0, "Vzz_axis": "along ⟨111⟩"}}}, "ground_state": {"method": "r²SCAN", "program": "dft", "energy_above_hull_meV_per_atom": 175, "magnetic_order": "none"}, "notes_on_the_results": {"notes": ["At Sn, a coarser mesh of k-points changes the gradient by 14%.", "Among the atoms of Sn, Vzz lies along 4 different directions.", "By Löwdin's projections, Sn's p orbital along the axis of Vzz holds 0.74 electrons, and the two across it 0.97 each on average. These counts move charge from anions to cations, so they compare only between sites with like neighbours, and to about 0.03 electron. In our tests such counts followed large changes of a gradient, but not always those of about 10%."]}, "run_times": {"this_property": ["r²SCAN single point with electric field gradients, 2 runs (6 atoms): 12 s (10×10×10 k-mesh) and 19 s (13×13×13 k-mesh) on 4 vCPUs (AMD EPYC).", "r²SCAN single point (6 atoms, 8×8×8 k-mesh): 12 s on 4 vCPUs (AMD EPYC).", "Together these used 2.9 vCPU-minutes."]}}